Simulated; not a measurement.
{"formula": "EuSb2O4Cl", "space_group": "P4/mmm", "property": "refractive index and optical absorption", "method": {"name": "r²SCAN by independent particles, moved to HSE06's gap, without excitons, local fields, phonons or spin–orbit coupling", "program": "dft", "known_error": "Our tests don't cover a spectrum that fails its checks."}, "notes": ["The remaining notes are on the crystal's structure and ground state.", "r²SCAN puts Eu's filled 4f levels too high, which narrows the gap of a compound of divalent Eu or closes it, and its volume can be 5% too small. It also binds trivalent Eu too weakly, by about 0.6 eV for each Eu atom beyond its usual error, in our test against measurement.", "Beside the open 4f shell of trivalent Ce, Eu or Yb, the gap in r²SCAN usually opens at the 4f levels, and was 4 to 8 times too narrow in our tests on five oxides.", "r²SCAN can choose the wrong magnetic order, or give one to a crystal that really has none."], "caution": "Some of these results are doubtful; see the notes after them.", "structure": {"cell": {"a": 3.799, "c": 8.86}, "sites": [["Eu", "1a", 0, 0, 0], ["Sb", "2h", 0.5, 0.5, 0.2806], ["O", "4i", 0, 0.5, 0.1644], ["Cl", "1b", 0, 0, 0.5]], "relaxed_in": "r²SCAN", "starting_structure": "a calculated one from the Alexandria database"}, "values": {"refractive_index_at_589_nm": null, "onset_of_direct_absorption_at_1_per_μm_eV": null}, "ground_state": {"method": "r²SCAN", "program": "dft", "energy_above_hull_meV_per_atom": 33, "magnetic_order": "antiferromagnetic"}, "notes_on_the_results": {"notes": ["The unshifted direct gap is under 0.15 eV. The dipoles grow as one over that gap, and a shift doesn't shrink them, so the absorption near the edge can be far too high. So none of the figures in these notes is given as a value.", "Optical spectrum by independent particles, in the DFT code with r²SCAN, without excitons, local fields, phonons or spin–orbit coupling. Every transition is moved up by 1.98 eV, which makes the least direct gap 2.11 eV, as in HSE06. The band gap in HSE06 is 1.65 eV, and without phonons nothing is absorbed between the two.", "The transition across r²SCAN's least direct gap is forbidden or nearly so: its Kane energy 2|p|²/m is under 0.01 eV. No transition at that point up to 3.0 eV higher has a mean Kane energy of 1 eV.", "Averaged over polarisations, absorption reaches 1 per μm (10⁴ cm⁻¹) at 2.11 eV, which is 0.46 eV above the band gap of 1.65 eV, and 10 per μm at 3.93 eV. At 589 nm (2.10 eV) there is none.", "The polarisations' onsets lie close together: their spread, from where one reaches 1 per μm to where all do, is 0.07 eV.", "Up to 9 eV, the mean ε₂, smoothed by 0.1 eV, has peaks of 0.64 at 2.3 eV, 1.4 at 4.3 eV, 5.2 at 5.8 eV and 8.7 at 8.2 eV.", "With the ions held, the mean permittivity is 4.95 in the static limit, for a long-wave index of 2.23 and a birefringence of 0.085. At 589 nm the mean refractive index is 2.49 (2.57 across c and 2.34 along c), with a birefringence of 0.229. The mean index doesn't rise from 656 nm to 486, where it is 2.33 and 2.31, so it has no Abbe number.", "Sunlight (AM1.5G) offers 23.9 mA/cm² above the band gap of 1.65 eV, of which a film 500 nm thick on a mirror, with no reflection at its front, absorbs 10.9 by direct transitions. With only the radiative loss of a perfect absorber with that gap, the film's efficiency would be 13.4%.", "The shift exceeds the gap that it corrects, so the strength of the absorption near the edge is uncertain. In a magnet one shift for all transitions is crude, and those within an ion's own shell, which colour many such crystals, are missing. If p, d or f levels of Sb form a band edge, spin–orbit coupling mixes them, which can brighten a weak or forbidden transition, though not one that parity forbids. r²SCAN misplaces the f levels of Eu, so the transitions from or to them are unreliable.", "The remaining notes are on the crystal's structure and ground state.", "Another structure of this formula, one built by analogy with a form of YSb₂O₄Cl, in space group P42_12, lies 32 meV per atom below the crystal.", "Its Eu has a moment of about 6 μB, which marks it as trivalent, or nearly so. The real trivalent ion has no moment in its ground state, since its orbital moment, which is left out here, cancels its spin. r²SCAN also puts its one empty majority-spin 4f level at or just above the Fermi level, which closes any real gap or makes it far too narrow."]}, "run_times": {"this_property": ["HSE06 single point with band energies (16 atoms, 32 k-points, bands at 3 k-points, spin-polarised): 49 s on 16 vCPUs (Intel Xeon).", "r²SCAN single point with independent-particle optics (16 atoms, 400 k-points, 200-point k-mesh for the optics, 155 bands, k·p interpolation between the k-points, spin-polarised): 1.8 min on 16 vCPUs (Intel Xeon).", "r²SCAN single point with independent-particle optics (16 atoms, 400 k-points, 1 k-point for the optics, 44 empty bands, spin-polarised): 32 s on 16 vCPUs (Intel Xeon).", "Together these used 50 vCPU-minutes."]}}